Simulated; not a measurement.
{"material": "perovskite SrTiO₃ with 3 La for Sr and 3 Al for Ti in 8 formula units, with its cations in a quasi-random order, stress-free", "wanted": "its permittivity, soft modes and gap, as a capacitor's dielectric", "series": ["perovskite SrTiO₃ with n times 1 La for Sr and 1 Al for Ti, with its cations in a quasi-random order, stress-free: the share changes", "perovskite SrTiO₃ with 3 M for Sr and 3 Al for Ti in 8 formula units, with its cations in a quasi-random order, stress-free: M changes", "perovskite ATiO₃ with 3 La for A and 3 Al for Ti in 8 formula units, with its cations in a quasi-random order, stress-free: A changes"], "method": "Plane-wave PAW DFT in VASP 6.6.1 (a patched build, r10), at 0 K and without spin, in a neutral periodic cell, Sr₅La₃Ti₅Al₃O₂₄. It has a cutoff of 600 eV, mostly the GW potentials, a correction for Pulay stress, and 8 k-points, moved a quarter of a step off Γ. Its cations' order is the one in that cell whose pair correlations are nearest to a random alloy's. The learned potential PET-MAD searched for distortions from 34 shaken starts, and PBEsol relaxed its lowest minimum. As the cell repeats, its added La and Al atoms form endless sheets of sites under 4 Å apart. Each functional relaxed the atoms and the lattice itself, and went on downhill wherever a vibration at Γ was unstable, alone or with a strain, whose stiffness was taken from the learned potential. So only distortions with this cell's period were tried. Force constants are by central differences: along all 117 directions in PBEsol, and along the soft and polar ones (17 in r²SCAN+rVV10 and 19 in the LDA) in the others, with PBEsol's between the rest. Optical permittivities and Born charges are by perturbation theory, which VASP doesn't have for meta-GGAs. So each permittivity that is labelled r²SCAN+rVV10 has that functional's structure and forces, but PBEsol's optical part and Born charges on that structure. For fields of 1 MV/cm, the atoms are relaxed at fixed strain under the field's forces on their zero-field Born charges, with the symmetry that the field leaves. Gaps are on a finer mesh through Γ. A hybrid's is for the r²SCAN+rVV10 structure, as PBEsol's gap there plus the hybrid's change from it on a coarse mesh. The dielectric-dependent hybrid is PBE0 with its share of exact exchange set to 1 over PBEsol's mean optical permittivity there.", "definitions": "Permittivities are relative and at fixed strain, for one domain with classical ions at 0 K, and have no part from moving walls, hopping defects or carriers. a, b and c are the conventional axes of the ideal perovskite structure, as this cell deforms them. Where it shears them, values along a, b and c are along the three perpendicular directions that lie nearest to them. A mean is a third of the trace. A numerical range is for every force constant being 0.1 eV/Å² stiffer or softer, and a permittivity is given as over a value where a direction that carries a dipole is too flat to resolve. The permittivity between two fields is the change in electric displacement over the change in field, each applied to the relaxed cell. An axis's soft mode is the lowest transverse vibration that gives at least a tenth of the ions' permittivity along it, or else the one that gives most. Where several give about a tenth, a slight change in the forces can change which that is. A negative frequency is an imaginary one. A polar distortion is one that allows a polarisation which the ions on their ideal sites wouldn't, and may be only a dopant's off-centring. Shifts are from the nearest ideal sites, less the anions' mean shift. Their polarisation has no part from the electrons, and includes that of the atoms that move around a dopant or vacancy, which isn't ferroelectricity. Space groups hold within 0.012 Å, and coordinations are Hoppe's effective ones. A cell's framework is the bonds of the cations on Ti's sites, up to 1.3 times each one's mean length. The cell counts as its phase while it keeps most of the ideal framework's bonds, gains few others, and keeps roughly its shape, so it may be tilted, distorted, or rebuilt around a dopant.", "known_errors": ["Against measurements, where the first method is judged by marks that were set beforehand. In these checks alone, a cell with any polar distortion counts as having a 1/ε of 0, since none of the measured crystals is ferroelectric.", "1/ε of titanates and KTaO₃ at room temperature, in r²SCAN+rVV10, PBEsol and the LDA: 5 values are off by a mean 46%, 61% and 32%, or with signs −43%, −61% and −12% (mark 20%). That misses. Scored again afterwards, with each polar cell's own permittivity: 5 values are off by a mean 36%, 42% and 32%, or with signs −33%, −41% and −12%.", "1/ε of rutile, titanates and BaZrO₃ under 50 K, in r²SCAN+rVV10, PBEsol and the LDA: 6 values are off by a mean 32%, 49% and 31%, or with signs −27%, −49% and −2.7% (mark 20%). That misses.", "1/ε between undoped oxides or their axes, in r²SCAN+rVV10, PBEsol and the LDA: 20 changes are off by 23%, 24% and 26% of their mean size (mark 50%); the sign is right in 20, 20 and 20 of 20 (mark 80%). That passes. Scored again afterwards, with each polar cell's own permittivity: 20 changes are off by 24%, 26% and 26% of their mean size; the sign is right in 20, 19 and 20 of 20.", "1/ε with doping or alloying, in rutile, perovskites and MgO, where Al in rutile has only a sign, in r²SCAN+rVV10, PBEsol and the LDA: 7 changes are off by 132%, 122% and 136% of their mean size (mark 50%); the sign is right in 8, 5 and 7 of 10 (mark 80%). That misses. Scored again afterwards, with each polar cell's own permittivity: 7 changes are off by 62%, 72% and 63% of their mean size; the sign is right in 8, 6 and 7 of 10.", "Whether a crystal, alloy or strained film is ferroelectric when cold, in r²SCAN+rVV10, PBEsol and the LDA: it's right in 17, 15 and 17 of 19 (mark 80%). That passes.", "SrTiO₃'s permittivity between ±1 MV/cm at room temperature, from a fit that is probably extrapolated, and which of two directions in rutile a field lowers more, in r²SCAN+rVV10, PBEsol and the LDA: 1 value is off by 39%, 54% and 17%, or with signs 39%, 54% and 17% (mark 30%); the sign is right in 1, 1 and 1 of 1 (mark 100%). That misses.", "Undoped oxides' soft modes at room temperature, in r²SCAN+rVV10, PBEsol and the LDA: 11 values are off by a mean 17%, 27% and 15%, or with signs −14%, −27% and −9% (mark 15%). That misses.", "Undoped oxides' lattice constants at room temperature, in r²SCAN+rVV10, PBEsol and the LDA: 12 values are off by a mean 0.2%, 0.3% and 1.2%, or with signs −0.2%, −0.3% and −1.2% (mark 0.5%). That passes.", "Undoped oxides' optical permittivity, which for the first method is PBEsol's on its structure, in r²SCAN+rVV10, PBEsol and the LDA: 7 values are off by a mean 15%, 16% and 15%, or with signs 15%, 16% and 15% (mark 10%). That misses.", "Undoped oxides' gaps, mostly optical ones, in HSE06, the dielectric-dependent hybrid, r²SCAN+rVV10, PBEsol and the LDA: 18 values are off by a mean 8%, 6%, 29%, 42% and 40%, or with signs −2.6%, 3.0%, −29%, −42% and −40% (mark 10%); 11 changes are off by 38%, 20%, 38%, 48% and 43% of their mean size (mark 50%); the sign is right in 10, 11, 10, 9 and 10 of 11 (mark 80%). That passes.", "Undoped SrTiO₃ is slightly ferroelectric here in r²SCAN+rVV10 and PBEsol, but not in the LDA, so a change that undoes this can raise its permittivity. The real crystal isn't polar even when cold, because of its ions' quantum motion, which is left out here.", "A ferroelectric cell's permittivity is that of one frozen domain. So a dopant or strain that makes it more polar can lower it here, and yet raise it at room temperature, by bringing the Curie point nearer. No such permittivity has a check against measurements.", "A finer k-mesh moved a soft mode's force constant by up to 0.1 eV/Å² in rutile, anatase and SrTiO₃, which is about 3% of a permittivity of 100, and 30% of one of 1,000. Equivalent axes can differ by as much. Four cases were repeated whole on finer meshes, which moved their gaps by under 1%.", "In the first 63 repeats in Quantum ESPRESSO, with other potentials, PBEsol's 1/ε differed by a median 3%. Soft crystals differed more: KTaO₃'s permittivity was about 330 here and 2,500 there, and BaO's 109 and 75.", "A doped cell is one arrangement, and not an average over them. So the arrangement, and the cell's shape, can decide the sign of a change, and of a trend with the share.", "The learned potential slightly favours polar forms. Of the first 135 cells that were searched again from another seed, two ended lower, by 1 and 4 meV per formula unit. "], "doubts": ["Some of these results are doubtful; see the notes after them."], "static_permittivity_along_a_b_c": {"r²SCAN+rVV10": [81.3, 113, 43.1], "PBEsol": [101, 169, 47.2], "LDA": [70.6, 97.2, 39.8]}, "mean_static_permittivity": {"r²SCAN+rVV10": 79.1, "PBEsol": 106, "LDA": 69.2}, "optical_permittivity_along_a_b_c": {"PBEsol on the r²SCAN+rVV10 structure": [5.53, 5.6, 5.49], "PBEsol": [5.51, 5.59, 5.49], "LDA": [5.51, 5.59, 5.49]}, "along b (the most polarisable axis in PBEsol)": {"static_permittivity's_numerical_range": {"r²SCAN+rVV10": [105, 129], "PBEsol": [144, "no upper bound"], "LDA": [89.1, 134]}, "permittivity_between_fields_of_±1_MV_per_cm": {"r²SCAN+rVV10": 91.8, "PBEsol": 112, "LDA": 84.4}, "polarisation_gained_in_each_field_uC_per_cm2": {"r²SCAN+rVV10": [7.82, 8.25], "PBEsol": [10.1, 9.58], "LDA": [7.27, 7.5]}, "energy_stored_in_each_field_J_per_cm3": {"r²SCAN+rVV10": [3.55, 3.75], "PBEsol": [4.21, 3.99], "LDA": [3.38, 3.51]}}, "soft_mode_along_a_b_c_per_cm": {"r²SCAN+rVV10": [103, 112, 170], "PBEsol": [96, 38, 160], "LDA": [103, 116, 173]}, "its_share_of_the_ions'_permittivity": {"r²SCAN+rVV10": [0.16, 0.3, 0.29], "PBEsol": [0.11, 0.19, 0.32], "LDA": [0.12, 0.14, 0.13]}, "the_cell's_lowest_and_highest_optical_vibration_per_cm": {"PBEsol": [38, 808]}, "gap_eV": {"r²SCAN+rVV10": 2.3, "PBEsol": 1.98, "LDA": 1.97, "HSE06": 3.45, "dielectric-dependent hybrid": 3.55}, "dielectric-dependent_hybrid's_share_of_exact_exchange": 0.18, "space_group": {"r²SCAN+rVV10": "P1, barely polar", "PBEsol": "P1, barely polar", "LDA": "P1, barely polar"}, "a_b_c_A": {"r²SCAN+rVV10": [3.84, 3.84, 3.877], "PBEsol": [3.833, 3.834, 3.874], "LDA": [3.798, 3.799, 3.844]}, "angles_deg": {"r²SCAN+rVV10": [90.0, 90.0, 90.0], "PBEsol": [90.0, 90.0, 90.0], "LDA": [90.0, 90.0, 90.0]}, "volume_per_formula_unit_A3": {"r²SCAN+rVV10": 57.18, "PBEsol": 56.93, "LDA": 55.46}, "mean_polar_shift_of_Ti_along_a_b_c_A": {"r²SCAN+rVV10": [-0.003, 0.005, -0.021], "PBEsol": [-0.002, 0.003, -0.016], "LDA": [-0.003, 0.004, -0.018]}, "polarisation_of_the_ions'_shifts_by_formal_charges_uC_per_cm2": {"r²SCAN+rVV10": 0.4, "PBEsol": 0.8, "LDA": 0.6}, "mean_angle_at_the_anions_that_join_octahedra_deg": {"r²SCAN+rVV10": 171.0, "PBEsol": 169.7, "LDA": 169.9}, "what_explains_them_in_r²SCAN+rVV10": {"by_element": {"Sr": {"mean_bond_A": 2.704, "shortest_bond_A": 2.573, "coordination": 11.1, "largest_shift_A": 0.13, "mean_PBEsol_born_charge_along_a_b_c_e": [2.59, 2.54, 2.78]}, "La": {"mean_bond_A": 2.647, "shortest_bond_A": 2.515, "coordination": 10.9, "largest_shift_A": 0.14, "mean_PBEsol_born_charge_along_a_b_c_e": [4.2, 4.32, 4.15]}, "Ti": {"mean_bond_A": 1.945, "shortest_bond_A": 1.901, "coordination": 6.0, "largest_shift_A": 0.05, "mean_PBEsol_born_charge_along_a_b_c_e": [6.53, 6.71, 5.99]}, "Al": {"mean_bond_A": 1.919, "shortest_bond_A": 1.9, "coordination": 6.0, "largest_shift_A": 0.02, "mean_PBEsol_born_charge_along_a_b_c_e": [3.27, 3.25, 3.89]}, "O": {"largest_shift_A": 0.35, "mean_PBEsol_born_charge_along_a_b_c_e": [-2.83, -2.87, -2.83]}}, "framework's_bonds": {"ideal": 48, "lost": 0, "new": 0}, "valence_edge": {"over_the_mean_potential_at_the_oxygen_cores_eV": 122.23, "elements'_shares": {"O": 0.96}}, "conduction_edge": {"over_the_mean_potential_at_the_oxygen_cores_eV": 124.54, "elements'_shares": {"Ti": 0.96}}}, "changes": {"from": "perovskite SrTiO₃, stress-free", "1000 over the mean static permittivity": {"r²SCAN+rVV10": 11.1, "PBEsol": 6.3, "LDA": 12.9, "methods_agree_on_the_sign": "yes"}, "the permittivity between fields of ±1 MV/cm along the most polarisable axis": {"r²SCAN+rVV10": -147.2, "PBEsol": -155.0, "LDA": -110.6, "methods_agree_on_the_sign": "yes"}, "the gap, in eV": {"r²SCAN+rVV10": -0.08, "PBEsol": -0.14, "LDA": -0.01, "HSE06": -0.04, "dielectric-dependent hybrid": 0.13, "methods_agree_on_the_sign": "no"}}, "r²SCAN+rVV10_structure": {"cell_A": [[7.681, 0.001, 0.0], [0.001, 7.681, 0.0], [0.0, 0.0, 7.754]], "fractional_positions": {"Sr": "0.9962 0.0046 0.9848; 0.9975 0.0037 0.5112; 0.9966 0.4971 0.9880; 0.5032 0.0031 0.9900; 0.5027 0.4970 0.9882", "La": "0.9949 0.4942 0.5158; 0.5064 0.0037 0.5154; 0.5033 0.4960 0.5140", "Ti": "0.2497 0.2493 0.2450; 0.2491 0.7516 0.2492; 0.2478 0.7521 0.7535; 0.7509 0.2488 0.2440; 0.7508 0.7508 0.2449", "Al": "0.2488 0.2497 0.7510; 0.7514 0.2489 0.7516; 0.7502 0.7509 0.7512", "O": "0.2510 0.2527 0.9989; 0.9996 0.2932 0.2562; 0.2108 0.9993 0.2496; 0.2529 0.2508 0.5015; 0.0002 0.2465 0.7463; 0.2618 0.0027 0.7476; 0.2486 0.7464 0.0010; 0.0004 0.7054 0.2589; 0.2934 0.5002 0.2574; 0.2556 0.7496 0.5000; 0.9975 0.7548 0.7450; 0.2422 0.4974 0.7409; 0.7493 0.2507 0.9989; 0.5005 0.2084 0.2577; 0.7874 0.0003 0.2529; 0.7472 0.2535 0.5019; 0.5000 0.2591 0.7424; 0.7378 0.9998 0.7448; 0.7518 0.7490 0.9990; 0.4998 0.7923 0.2550; 0.7078 0.4994 0.2557; 0.7447 0.7466 0.5020; 0.5026 0.7403 0.7459; 0.7577 0.5002 0.7425"}}, "notes_on_the_results": {"doubts": ["In PBEsol and the LDA a vibration that carries a dipole is so soft that the static permittivity along b (the most polarisable axis in PBEsol) is uncertain by more than 20%."]}, "run_times": ["a search with the learned potential PET-MAD, 3 runs (20 to 40 atoms): 97 to 169 s each on 16 vCPUs (AMD EPYC).", "PBEsol relaxation in VASP, 2 runs (40 atoms): 297 to 1,009 s each on 32 vCPUs (AMD EPYC).", "PBEsol forces on displaced atoms in VASP, 13 runs (40 atoms): 1,090 to 2,224 s each on 32 vCPUs (AMD EPYC, Intel Xeon).", "r²SCAN+rVV10 relaxation in VASP, 2 runs (40 atoms): 898 to 1,308 s each on 32 vCPUs (AMD EPYC).", "PBEsol permittivity and Born charges by perturbation theory in VASP, 2 runs (40 atoms): 1,317 to 4,348 s each on 32 vCPUs (AMD EPYC, Intel Xeon).", "r²SCAN+rVV10 forces on displaced atoms in VASP, 8 runs (40 atoms): 685 to 1,309 s each on 32 vCPUs (AMD EPYC, Intel Xeon).", "r²SCAN+rVV10 relaxation under constant forces in VASP, 4 runs (40 atoms): 823 to 1,840 s each on 32 vCPUs (AMD EPYC, Intel Xeon).", "r²SCAN+rVV10 levels on a fine mesh in VASP (40 atoms): 567 s on 32 vCPUs (AMD EPYC).", "PBEsol relaxation under constant forces in VASP, 2 runs (40 atoms): 760 to 894 s each on 32 vCPUs (AMD EPYC).", "PBEsol levels on a fine mesh in VASP, 2 runs (40 atoms): 701 to 1,069 s each on 32 vCPUs (AMD EPYC).", "LDA relaxation in VASP (40 atoms): 394 s on 32 vCPUs (AMD EPYC).", "LDA forces on displaced atoms in VASP, 6 runs (40 atoms): 137 to 1,137 s each on 32 vCPUs (AMD EPYC, Intel Xeon).", "LDA permittivity and Born charges by perturbation theory in VASP (40 atoms): 1,379 s on 32 vCPUs (AMD EPYC).", "LDA relaxation under constant forces in VASP, 2 runs (40 atoms): 551 to 556 s each on 32 vCPUs (AMD EPYC).", "LDA levels on a fine mesh in VASP (40 atoms): 636 s on 32 vCPUs (AMD EPYC).", "HSE06 single point in VASP, 3 runs (20 to 40 atoms): 255 to 736 s each on 32 vCPUs (AMD EPYC).", "dielectric-dependent hybrid single point in VASP (40 atoms): 1,259 s on 32 vCPUs (AMD EPYC).", "PBEsol relaxation in VASP, 6 runs (20 atoms): 97 to 380 s each on 16 vCPUs (AMD EPYC, Intel Xeon).", "PBEsol forces on displaced atoms in VASP, 4 runs (20 atoms): 868 to 1,289 s each on 16 vCPUs (AMD EPYC, Intel Xeon).", "r²SCAN+rVV10 relaxation in VASP, 3 runs (20 atoms): 293 to 1,237 s each on 16 vCPUs (AMD EPYC).", "PBEsol permittivity and Born charges by perturbation theory in VASP, 2 runs (20 atoms): 805 to 1,308 s each on 16 vCPUs (AMD EPYC).", "r²SCAN+rVV10 forces on displaced atoms in VASP, 5 runs (20 atoms): 537 to 840 s each on 16 vCPUs (AMD EPYC).", "LDA relaxation in VASP, 2 runs (20 atoms): 229 to 856 s each on 16 vCPUs (AMD EPYC).", "LDA forces on displaced atoms in VASP, 3 runs (20 atoms): 135 to 360 s each on 16 vCPUs (AMD EPYC).", "PBEsol levels on a fine mesh in VASP, 2 runs (20 atoms): 130 to 176 s each on 16 vCPUs (AMD EPYC)."]}